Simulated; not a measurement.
{"series": "Capture at the levels of v_Ca in fluorite CaF₂", "what_changes": "the charge", "about": "These values are gathered from the members' own records, and the series may have further members that aren't given here. A pair of members is compared in the methods that have both. The methods disagree on it if two put it in opposite orders, each by more than any stated margin, and it's otherwise too close to tell if one is within that margin. Signs are counted likewise. A percentage is null where the mean size is within the margin. Agreement between methods doesn't show that they're right.", "quantities": [{"quantity": "the level above the valence band, in eV", "methods_and_checks": ["DFT, in supercells of 120 to 224 sites, with the screened hybrid HSE06, r²SCAN with 1/ε∞ of exact exchange (DD-r²SCAN), the middle-range hybrid HISS and plain r²SCAN. Each has its own band edges and its own curves, along the line between the two charges' minima. A small v is a vacancy. HSE06's levels passed their lab check, missing 55 measured ones, mostly in Si, Ge and GaN, by 0.13 eV on average (10% of the gap), while HISS's and r²SCAN's failed it. HSE06's differences within a host missed by 0.14 eV, nearly their own mean size, its only three in oxides were about 0.4 eV too shallow, and no gate oxide or silicon nitride was checked."], "members": [{"member": "(+1/0)", "note": "Its own record has further notes.", "HSE06": 1.13, "HISS": 1.66, "r²SCAN": 0.15}, {"member": "(0/-1)", "note": "Its own record has further notes.", "HSE06": 1.65, "r²SCAN": 0.53}, {"member": "(-1/-2)", "note": "Its own record has further notes.", "HSE06": 1.86, "r²SCAN": 0.89}], "agreement": {"margin": 0.03, "all methods": {"on_each_member's_sign": {"agree": 3, "disagree": 0}, "on_each_pair's_order": {"agree": 3, "disagree": 0}}, "r²SCAN against HSE06": {"on_each_member's_sign": {"agree": 3, "disagree": 0}, "on_each_pair's_order": {"agree": 3, "disagree": 0}, "mean_difference": -1.02, "mean_absolute_difference_as_percent_of_the_mean_size": 66.2, "mean_absolute_difference_in_changes_between_members_as_percent_of_their_mean_size": 20.5}}}, {"quantity": "the mean of the two charges' relaxation energies, in eV", "methods_and_checks": ["DFT, in supercells of 120 to 224 sites, with the screened hybrid HSE06, r²SCAN with 1/ε∞ of exact exchange (DD-r²SCAN), the middle-range hybrid HISS and plain r²SCAN. Each has its own band edges and its own curves, along the line between the two charges' minima. A small v is a vacancy. These missed their lab check: 20 in HSE06, mostly in GaN, were too large by 0.17 eV on average (53% of their mean), as an offset and not a factor, though changes within a host were good to 28%."], "members": [{"member": "(+1/0)", "note": "Its own record has further notes. HSE06's, HISS's and r²SCAN's rest on an extended curve.", "HSE06": 2.67, "HISS": 3.08}, {"member": "(0/-1)", "note": "Its own record has further notes. r²SCAN's rests on an extended curve.", "HSE06": 4.08, "r²SCAN": 2.76}, {"member": "(-1/-2)", "note": "Its own record has further notes. r²SCAN's rests on an extended curve.", "HSE06": 2.54}]}, {"quantity": "the classical barrier to capturing an electron, in eV, where the level is in the gap and the curves give one under 2.5", "methods_and_checks": ["DFT, in supercells of 120 to 224 sites, with the screened hybrid HSE06, r²SCAN with 1/ε∞ of exact exchange (DD-r²SCAN), the middle-range hybrid HISS and plain r²SCAN. Each has its own band edges and its own curves, along the line between the two charges' minima. A small v is a vacancy. These missed their lab check: half of 16 in HSE06 were 0.12 to 2.3 eV where the measured activation energy is under 0.09, so a high one doesn't show that the real capture is slow."], "members": [{"member": "(+1/0)", "note": "Its own record has further notes. HSE06's rests on an extended curve."}, {"member": "(0/-1)", "note": "Its own record has further notes. HSE06's is not found, as the level stops moving."}, {"member": "(-1/-2)", "note": "Its own record has further notes."}]}, {"quantity": "the classical barrier to capturing a hole, in eV, where the level is in the gap and the curves give one under 2.5", "methods_and_checks": ["DFT, in supercells of 120 to 224 sites, with the screened hybrid HSE06, r²SCAN with 1/ε∞ of exact exchange (DD-r²SCAN), the middle-range hybrid HISS and plain r²SCAN. Each has its own band edges and its own curves, along the line between the two charges' minima. A small v is a vacancy. These missed their lab check: half of 16 in HSE06 were 0.12 to 2.3 eV where the measured activation energy is under 0.09, so a high one doesn't show that the real capture is slow."], "members": [{"member": "(+1/0)", "note": "Its own record has further notes. HSE06's and HISS's rest on an extended curve.", "HISS": 0.07}, {"member": "(0/-1)", "note": "Its own record has further notes. r²SCAN's rests on an extended curve."}, {"member": "(-1/-2)", "note": "Its own record has further notes. HSE06's and r²SCAN's rest on an extended curve.", "HSE06": 0.08, "r²SCAN": 0.0}]}]}